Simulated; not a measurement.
{"formula": "Cu6ZnGa2", "space_group": "C2/m", "property": "electric field gradients and quadrupole couplings", "method": {"name": "r²SCAN", "program": "dft", "known_error": "In our tests on 74 crystals, 83 quadrupole couplings of various elements lay typically 10% from the measured ones, and within 25% four times in five, though small ones can be far off."}, "notes": ["The gradients are for atoms at rest. Vzz is the tensor's principal value of largest size. A coupling is the size of eQVzz/h, for the isotope's tabulated quadrupole moment Q (Stone, IAEA, INDC(NDS)-0833, 2021). A site's number counts its element's sites in the structure's order."], "caution": "Some of these results are doubtful; see the notes after them.", "structure": {"cell": {"a": 11.228, "b": 3.539, "c": 5.901, "beta": 108.75}, "sites": [["Cu", "4i", 0.2213, 0, 0.3353], ["Cu", "4i", 0.335, 0, -0.0021], ["Cu", "4i", 0.4466, 0, 0.667], ["Zn", "2a", 0, 0, 0], ["Ga", "4i", 0.1199, 0, 0.6705]], "relaxed_in": "r²SCAN", "starting_structure": "a calculated one from the Alexandria database"}, "values": {"sites": {"Cu1": {"Vzz_1e21_V_per_m2": -1.03, "asymmetry": 0.95, "Vzz_axis": "at 86° to its shortest bond (to Ga)", "isotope": "63Cu", "quadrupole_coupling_size_MHz": 5.46, "highest_NQR_line_MHz": 3.11}, "Cu2": {"Vzz_1e21_V_per_m2": -1.09, "asymmetry": 0.71, "Vzz_axis": "at 49° to its shortest bond (to Zn)", "isotope": "63Cu", "quadrupole_coupling_size_MHz": 5.77, "highest_NQR_line_MHz": 3.12}, "Cu3": {"Vzz_1e21_V_per_m2": 1.93, "asymmetry": 0.57, "Vzz_axis": "along b", "isotope": "63Cu", "quadrupole_coupling_size_MHz": 10.3, "highest_NQR_line_MHz": 5.4}, "Zn": {"Vzz_1e21_V_per_m2": 1.49, "asymmetry": 0.18, "isotope": "67Zn", "quadrupole_coupling_size_MHz": 4.41, "highest_NQR_line_MHz": 1.31}, "Ga": {"Vzz_1e21_V_per_m2": -0.83, "asymmetry": 0.91, "isotope": "69Ga", "quadrupole_coupling_size_MHz": 3.42, "highest_NQR_line_MHz": 1.93}}}, "ground_state": {"method": "r²SCAN", "program": "dft", "energy_above_hull_meV_per_atom": 24, "magnetic_order": "none"}, "notes_on_the_results": {"notes": ["By Löwdin's projections, Cu1's d orbitals hold 9.77 electrons, and dxy + dx²−y² − (dxz + dyz)/2 − dz² is −0.02, with z along the axis of Vzz; Cu2's d orbitals hold 9.77 electrons, and dxy + dx²−y² − (dxz + dyz)/2 − dz² is −0.02, with z along the axis of Vzz; Cu3's d orbitals hold 9.76 electrons, and dxy + dx²−y² − (dxz + dyz)/2 − dz² is +0.01, with z along the axis of Vzz. These counts move charge from anions to cations, so they compare only between sites with like neighbours, and to about 0.03 electron. A positive imbalance makes Vzz more positive, but uneven p orbitals, which aren't counted, often outweigh it.", "At Zn and Ga, a coarser mesh of k-points may change the gradient by up to a quarter, or by 0.04 × 10²¹ V/m² where it is small.", "Where the asymmetry is near 1, Vzz's sign and axis say little."]}, "run_times": {"this_property": ["r²SCAN single point with electric field gradients, 2 runs (9 atoms): 44 s (1,760 k-points) and 89 s (3,888 k-points) on 16 vCPUs (Intel Xeon).", "r²SCAN single point (9 atoms, 784 k-points): 13 s on 16 vCPUs (AMD EPYC).", "Together these used 39 vCPU-minutes."]}}